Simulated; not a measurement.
{"formula": "Cr2Ni9Ga", "space_group": "P4/mmm", "property": "orbital make-up of the electronic states", "method": {"name": "r²SCAN, with Löwdin's projections of the states", "program": "our DFT code", "known_error": "In our tests on 61 crystals, our DFT code and VASP agreed within 0.05 eV on a centre and 1 point on a share nine times in ten, but another choice of orbitals often changes a share by 10 to 60% of itself, and typically moves a centre by 0.1 eV, or by 0.3 for an early metal's d and 0.7 for a metal's p."}, "notes": ["Our DFT code projects the states on free atoms' orbitals, made orthogonal by Löwdin's method, and our own script averages over energy, so counts and shares are approximate.", "A shell's centre is the mean energy of the middle 80% of its filled states, over all its element's atoms, and its marks are the means around their 10% and 90% points. Its count includes its share of the bonds, so a formally empty shell has one too.", "Energies are from the Fermi level, and states are counted down to −12 eV, or −17 for Cr 3d, Ga 4s and Ga 4p. A shell may have gaps between its marks, so its centre is a mean and needn't be a level. Weight in a distant band can pull a mark far out, and the centre too.", "Densities of states are of both spins, and are converged to about 5%, except beside narrow peaks and in dips. Those at the Fermi level are averaged over about 0.1 eV, so beside a steep edge they take in its tail.", "The rest of the states lies in shells that aren't named, such as most elements' outer s, or in no orbital, as between the atoms. Most metals' empty p shells aren't projected on, so their neighbours' counts and shares take in part of that weight.", "The remaining notes are on the crystal's structure and ground state.", "r²SCAN puts the magnetic metals Cr, Fe and Co too low in energy beside many of their compounds, so one that has been made can seem unstable, most of all where that element is among its competing phases.", "r²SCAN can give a metal moments that are too large, or that the real one lacks, and can choose the wrong order."], "values": {"filled_shells": {"Cr 3d": {"electrons_per_atom": 5.1, "centre_eV": -2.47, "lower_mark_eV": -4.6, "upper_mark_eV": -0.4}, "Ni 3d": {"electrons_per_atom": 8.8, "centre_eV": -2.1, "lower_mark_eV": -3.9, "upper_mark_eV": -0.6}, "Ga 4s": {"electrons_per_atom": 1.3, "centre_eV": -7.59, "lower_mark_eV": -10.0, "upper_mark_eV": -2.5}, "Ga 4p": {"electrons_per_atom": 2.6, "centre_eV": -4.41, "lower_mark_eV": -7.4, "upper_mark_eV": -1.8}}, "states_at_the_fermi_level_per_eV_per_atom": 1.01, "mean_states_per_eV_per_atom_in_ranges_from_the_fermi_level": {"−1.5 to 0 eV": 1.78, "−0.3 to 0 eV": 1.2, "0 to 0.3 eV": 0.84, "0 to 1.5 eV": 0.65}, "shares_at_the_fermi_level_percent": {"Ni 3d": 73, "Cr 3d": 21, "Ga 4p": 1, "the rest": 5}, "states_at_the_fermi_level_per_eV_per_atom_of_its_element": {"Cr 3d": 1.25, "Ni 3d": 0.98, "Ga 4s": 0.043, "Ga 4p": 0.12}}, "structure": {"cell": {"a": 3.524, "c": 10.62}, "sites": [["Cr", "2g", 0, 0, 0.3329], ["Ni", "1c", 0.5, 0.5, 0], ["Ni", "2e", 0, 0.5, 0.5], ["Ni", "2h", 0.5, 0.5, 0.3324], ["Ni", "4i", 0, 0.5, 0.1674], ["Ga", "1a", 0, 0, 0]], "relaxed_in": "r²SCAN", "starting_structure": "a calculated one from the Alexandria database"}, "ground_state": {"method": "r²SCAN", "program": "our DFT code", "energy_above_hull_meV_per_atom": 15, "magnetic_order": "ferrimagnetic"}, "notes_on_the_results": {"notes": ["Within 1.5 eV of the Fermi level the density of states, per eV and atom and averaged over about 0.1 eV, is highest (2.52) at −1.45 eV. Within 1.5 eV of the Fermi level it is lowest (0.48) at +0.75 eV."]}, "run_times": {"this_property": ["Our DFT code, r²SCAN single point with density of states (12 atoms, 400 k-points, 2,527-point k-mesh for the density of states, spin-polarised): 63 s on 16 vCPUs (AMD EPYC)."]}}